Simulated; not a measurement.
{"formula": "Y7Ge3N2", "space_group": "Cmmm", "property": "optical response and colour of a metal", "method": {"name": "r²SCAN", "program": "dft", "known_error": "In our tests on 21 metals, its reflectance near 633 nm missed the measured one by 4 percentage points in the median, but by 19 to 28 in copper, TiN and AuAl₂, and in an earlier test by 38 in VN."}, "notes": ["The spectrum is that of independent particles, without local fields or spin–orbit coupling. The free electrons' damping isn't calculated, but taken as 0.1 eV. The transitions between bands are smeared by 0.1 eV, and their lifetimes, which would smooth peaks and dips, are left out.", "A reflectance is a flat surface's at normal incidence, and the colour is that of its mirror reflection in daylight. They and ε are means over polarisations. The film is free-standing and has that mean ε, and the sunlight is AM1.5G. The sphere is far smaller than the wavelength, and a value for a range is a mean over photon energy. The dip is the lowest clear local minimum from 390 to 750 nm, and its place is only rough.", "The lowest plasmon is taken as the first energy at which ε₁ rises through zero with an ε₂ under 2, or under 5 if that zero is sharp. The strongest peak of energy loss can lie far higher. Over 8 eV ε₁ often grazes zero, so the plasmon can be many eV wide, and another zero could have counted. Its energy hasn't been tested against measurement."], "structure": {"cell": {"a": 4.718, "b": 23.901, "c": 4.578}, "sites": [["Y", "2a", 0, 0, 0], ["Y", "4i", 0, 0.2014, 0], ["Y", "4i", 0, 0.3978, 0], ["Y", "4j", 0, 0.0975, 0.5], ["Ge", "2c", 0.5, 0, 0.5], ["Ge", "4j", 0, 0.3137, 0.5], ["N", "4i", 0, 0.1006, 0]], "relaxed_in": "r²SCAN", "starting_structure": "a calculated one from the Alexandria database"}, "values": {"unscreened_plasma_energy_of_free_electrons_eV": 3.29, "least_unscreened_plasma_energy_over_polarisations_eV": 3.11, "polarisation_of_plasmon_and_onset": "along a", "lowest_plasmon_eV": 13.28, "interband_onset_eV": null, "reflectance_percent": {"450 nm": 42, "550 nm": 39, "633 nm": 40, "650 nm": 40}, "permittivity_at_633_nm": {"ε1": 4.1, "ε2": 11}, "dip_in_reflectance": {"wavelength_nm": 580, "reflectance_percent": 38}, "interband_ε2": {"0.5 eV": 37, "0.75 eV": 26, "1 eV": 23, "1.25 eV": 17, "1.5 eV": 13, "2 eV": 11, "3 eV": 13, "5 eV": 8.8}, "colour_CIELAB": {"L*": 69, "a*": 1, "b*": -3, "C*": 3}, "sunlight_absorbed_by_an_opaque_piece_percent": 52, "daylight_through_a_10_nm_film_percent": 36, "width_of_hyperbolic_range_eV": 0.0, "absorption_of_a_small_sphere_in_water_um2_per_um3": {"400 to 700 nm": 15, "700 to 1350 nm": 8.8}, "mean_interband_ε2_from_800_to_2500_nm": 22}, "ground_state": {"method": "r²SCAN", "program": "dft", "energy_above_hull_meV_per_atom": 220, "magnetic_order": "none"}, "notes_on_the_results": {"notes": ["The free electrons' plasma energy is 3.29 eV (3.5 along a, 3.1 along b and 3.3 along c). The plasmon is given for light polarised along a, where the crystal conducts best. That polarisation's ε₁ first rises through zero at 0.82 eV, but with an ε₂ of 20 that is too damped to count as a plasmon. The lowest zero that is sharp, or has little loss, is the plasmon at 13.28 eV.", "Up to 8 eV, the mean ε₂ of the transitions between bands has a local peak of 14 at 2.6 eV. For light polarised along a, the ε₂ of the transitions between bands is already over 1 at 0.3 eV, the lowest energy that is looked at, so no onset is given. A clear window, in which it stays under 1 just above the plasmon, is looked for only where the plasmon lies under 5 eV.", "At 633 nm, depending on the polarisation, it reflects 41% along a, 42% along b and 37% along c, a contrast of 6 points by the unrounded values.", "The absorption of a small sphere of it in water has no strong, clear peak between 0.5 and 5 eV, but rises to 57 μm² per μm³ by 5 eV. The sphere's plasmon needs ε₁ near −3.5 and a small ε₂.", "From 3.11 eV to 4.58 eV, ε₁ is negative for one polarisation and positive for another, and that is the widest of several such stretches. But to count as hyperbolic it has to be larger in size than ε₂ in both, and no such range is 0.05 eV wide. Within that stretch it comes nearest at 3.60 eV, where ε is −1.6 + 12i along a, 1.6 + 12i along b and 0.31 + 11i along c."]}, "run_times": {"this_property": ["r²SCAN single point with independent-particle optics (12 atoms, 270 k-points, 135-point k-mesh for the optics, 178 bands, k·p interpolation between the k-points): 2.1 min on 4 vCPUs (Intel Xeon)."]}}